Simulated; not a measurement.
{"formula": "Pt2RhIn", "space_group": "I-4m2", "property": "Bader charges", "method": {"name": "r²SCAN, with Bader's analysis of the density", "program": "our DFT code", "known_error": "In our tests on over 100 crystals, our DFT code's and VASP's mean charges of an element differed by 0.01 e in the median, and by about 0.3 e at most, in perchlorates, where our DFT code's match a calculation with all the electrons."}, "notes": ["Sites are numbered by element in the order of the structure's list, and are given only where an element's atoms differ by 0.05 e or more.", "A Bader charge is not an oxidation state: in a salt it's usually smaller, and in an alloy it also counts how the atoms share the space.", "Our own script averages the atoms' charges, and gives any maximum of the density on a bond between two like atoms of a non-metal or metalloid to those atoms.", "Electrons between the atoms, as in an electride, count as an atom's unless the density has a maximum there.", "The values leave out spin–orbit coupling."], "caution": "The crystal's structure or ground state is in some doubt; see the notes after the results.", "values": {"mean_charges_e": {"Pt": -0.45, "Rh": -0.09, "In": 0.99}, "charges_of_unlike_sites_e": {"Pt1": -0.49, "Pt2": -0.41}, "mean_basin_volumes_Å3": {"Pt": 17.6, "Rh": 15.3, "In": 13.2}}, "structure": {"cell": {"a": 4.071, "c": 7.687}, "sites": [["Pt", "2a", 0, 0, 0], ["Pt", "2c", 0, 0.5, 0.25], ["Rh", "2b", 0, 0, 0.5], ["In", "2d", 0, 0.5, 0.75]], "relaxed_in": "r²SCAN", "starting_structure": "a calculated one from the Alexandria database"}, "ground_state": {"method": "r²SCAN", "program": "our DFT code", "energy_above_hull_meV_per_atom": 78, "magnetic_order": "ferromagnetic"}, "notes_on_the_results": {"notes": ["The remaining notes are on the crystal's structure and ground state.", "DFT often gives a metal weak moments that the real one lacks, so this one's may not be real.", "The moments vanish in a run with spin–orbit coupling, so the magnetic order that is given may exist only without it."]}, "run_times": {"this_property": ["Our DFT code, r²SCAN single point with Bader charges (4 atoms, 3,456 k-points, spin-polarised): 1.8 min on 4 vCPUs (Intel Xeon)."]}}